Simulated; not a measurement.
{"material": "amorphous Sn₅₅Si₂₈In₁₇ oxide", "family": "amorphous oxide semiconductors", "design": {"base": "Sn", "second": "In", "second_percent": 17, "third": "Si", "third_percent": 28, "fourth": null, "fourth_percent": 0}, "nominal_atomic_percent": {"In": 5.83, "O": 65.69, "Si": 9.61, "Sn": 18.87}, "method": "The learned potential PET-MAD-S 1.6 cooled 6 melts of about 101 atoms (starting temperature 3200 to 3900 K) at 71 to 87 K/ps, with its pressure corrected to DFT's, to 45% of their starting temperature, and then to 300 K in a few ps. r²SCAN+rVV10 then relaxed each glass's atoms and volume at 0 K. Springs kept the hot anions from pairing. So fast a quench leaves more disorder than a real glass has, and the composition may really crystallise or unmix. VASP then calculated the cells in r²SCAN+rVV10 at one k-point, without spin. A cell counts as relaxed if no force is over 0.15 eV/Å. A learned potential proposes how the ions follow a strain or a field, and directions in which it slides are pinned. That can leave one cell's modulus a fifth too high. The moduli are Voigt's averages, an upper bound. Neighbours are counted within 1.32 times the cation's usual distance to its three nearest anions, and their means are over the cations. The mean bond length averages each kind of bond's median. The formation energy is from the elements' crystals and molecules, whose runs had their own cutoff and k-meshes, with no correction. The electrons' responses are plain r²SCAN's. ε∞ is from our DFT code, by perturbation theory on a 3×3×3 mesh, with the cells as VASP had relaxed them. The ions' part of κ is VASP's, with Born charges from a finite field at one k-point. The spectrum is VASP's, of independent electrons on a 3×3×3 mesh, with the empty bands raised by HSE06's shift. Tauc's line is fitted where α is 30,000 to 200,000 per cm, and no gap is given where it ends well below the cells' lowest transitions. The index is at 633 nm, from our DFT code's ε∞, with that spectrum's dispersion.", "check_against_measurements": {"summary": "Against measurements on dense films and bulk glasses of oxides and oxynitrides, this method's mean error, and its root-mean-square error in a change, were: density 1% low and 5% (45 cases); Young's modulus 18% low and 21% (29 cases); index 1% high and 3% (34 cases); dielectric constant κ 3% low and 37% (76 cases); Tauc gap 13% low and 23% (31 cases, and 1 with no value). Over amorphous materials of all sorts, they were 1% high and 2% for 50 bond lengths, and 1% high and 13% for 53 coordination numbers. No formation energy or thermal conductivity was compared. Those cases had ε∞ from VASP's finite field at one k-point, so the index and κ with our DFT code's ε∞ haven't been compared with measurements.", "properties": {"density": {"bar": "met", "least_change_taken_as_resolved": "12%"}, "Young's modulus": {"bar": "missed, with an error in a change of 21% (23% among films), against a bar of 11% and 64% for predicting no change", "least_change_taken_as_resolved": "26%"}, "refractive index": {"bar": "missed, with an error in a change of 4.1% among films, against a bar of 3.5% and 19% for predicting no change", "least_change_taken_as_resolved": "7%"}, "dielectric constant κ": {"bar": "missed, with an error in a change of 37% (45% among films), against a bar of 15% and 90% for predicting no change", "least_change_taken_as_resolved": "57%"}, "mean bond length": {"bar": "missed, with an error in a change of 2.7% among films, against a bar of 2% and 22% for predicting no change", "least_change_taken_as_resolved": "4%"}, "mean coordination number": {"bar": "missed, with an error in a change of 13% (15% among films), against a bar of 10% and 69% for predicting no change", "least_change_taken_as_resolved": "17%"}}}, "density_g_per_cm3": {"mean": 5.426, "standard_error": 0.094, "cells": 6}, "youngs_modulus_gpa": {"mean": 102.161, "standard_error": 5.578, "cells": 5}, "refractive_index": {"mean": 1.958, "standard_error": 0.019, "cells": 4}, "static_dielectric_constant": {"mean": 12.397, "standard_error": 0.476, "cells": 4}, "tauc_gap_ev": {"mean": 2.811, "standard_error": 0.051, "cells": 4}, "mean_coordination": {"mean": 5.24, "standard_error": 0.054, "cells": 6}, "mean_bond_length_angstrom": {"mean": 1.986, "standard_error": 0.004, "cells": 6}, "formation_energy_ev_per_atom": {"mean": -2.053, "standard_error": 0.005, "cells": 6}, "reuss_lower_bound_on_youngs_modulus_gpa": 92.627, "neighbours": {"In": {"O": {"number": 5.889, "median_distance_angstrom": 2.171}}, "O": {"In": {"number": 0.533, "median_distance_angstrom": 2.171}, "Si": {"number": 0.593, "median_distance_angstrom": 1.636}, "Sn": {"number": 1.613, "median_distance_angstrom": 2.054}}, "Si": {"O": {"number": 4.069, "median_distance_angstrom": 1.636}}, "Sn": {"O": {"number": 5.632, "median_distance_angstrom": 2.054}}}, "spectrum": {"note": "Near and below the gap it includes the defect states that so fast a quench leaves.", "photon_energy_ev": [1.8, 2.3, 2.8, 3.3, 3.8, 4.3, 4.8, 5.3, 5.8], "epsilon_2": [0.0, 0.0, 0.013, 0.107, 0.324, 0.635, 0.929, 1.212, 1.373]}, "notes_on_the_results": {"remarks": ["Cell 4 gave no elastic constants. They came out unstable, which this method's noise can cause.", "HSE06's highest filled and lowest empty levels at Γ, which may be a defect's, lie 2.73, 2.57, 2.83, 2.77 eV apart in the cells. It puts the six levels on each side of the gap 1.14 eV further apart, on average, than r²SCAN does.", "Tauc's line is fitted to the cells' mean r²SCAN spectrum of independent electrons, raised by that much, where α is 30,000 to 200,000 cm⁻¹. α first reaches 10,000 cm⁻¹ at 3.35 eV and 100,000 cm⁻¹ at 4.75 eV.", "The cells' own indices are 1.960, 1.998, 1.968, 1.907, and those cells' mean density is 5.507 g/cm³."]}, "run_times": ["r²SCAN response to a field in our DFT code, 4 runs (99 to 102 atoms): 26 to 32 s each on one H100."]}